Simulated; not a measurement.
{"material": "amorphous SiO₂/largely crystalline HfO₂ with an oxide layer of 75% Pm and 25% Pb", "family": "dipole layers between amorphous silica and largely crystalline hafnia", "design": {"dopant": "Pm", "codopant": "Pb", "share": 25}, "added_cations_1e14_per_cm2": {"Pb": 1.81, "Pm": 5.44}, "method": "Learned potentials made this structure. NEP89 quenched the two films, and PET-MAD relaxed them, and then, with every mass set to 25 u, melted the middle of the stack at 5000 K, held it at 3200 K for 4.5 ps, cooled it to 1400 K in 9 ps and then to 100 K, and relaxed it. r²SCAN in our DFT code at 500 eV (PAW, Γ point, dipole correction) then relaxed it for up to 12 steps, towards 0.12 eV/Å. Atoms tagged 0 stayed where the potentials put them, and those tagged 2 moved as one body. The undoped stacks' and crystalline oxides' values were calculated beforehand in our DFT code, with the same PAW files. A threshold shift is the vacuum step of a blank, which is the same stack with a layer of HfO₂, less this stack's. The learned potential is poor for open 4f shells, so it melted La in place of Pm, and only the DFT relaxation tells the two apart. There Pm is trivalent, with its 4f electrons held in the core, so their levels are left out of the gap.", "check_against_measurements": "This method missed its check: for six elements, differences between mean shifts were 0.32 V off, where 0.25 was allowed and predicting no change gives 0.44. That supports a large change's direction, and not its size. The other quantities are unchecked. No measured shift was compared for Pb. No measured shift was compared for Pm.", "limits": "There is no silicon channel, gate metal or fixed charge, and the layer was put at the interface by hand. The potentials have no explicit long-range electrostatics. PET-MAD's energies favour large dipoles more than r²SCAN's do, so it probably exaggerates differences between layers. The slab's free faces can set its gap. The melt's height is fixed by an assumed volume for each oxide, which the added thickness mostly repeats.", "note": "This is one small glass. Its step scatters from glass to glass by 0.6 to 1.2 V, depending on the layer, so only the mean of many is a prediction. A state's shares are as our DFT code divides it among the atoms, and another division would give other shares.", "caution": "Some of these results are doubtful; see the notes after them.", "zero_of_the_shifts": "The blank only adds HfO₂ to HfO₂, which should shift nothing, yet its vacuum step lies 0.26 ± 0.05 V from that of the stack with no layer, for an unknown cause. So the zero of these shifts is unsure by about that much, and those from the blank were mostly more negative than the measured ones.", "threshold_shift_of_all_cells_V": {"mean": -0.621, "standard_error": 0.069, "cells": 128, "mean_from_the_stack_with_no_layer": -0.356}, "r2SCAN": {"vacuum_step_hafnia_less_silica_eV": -1.901, "slab_gap_eV": 3.176, "highest_filled_state_shares": {"O": 0.68, "Si": 0.03, "Hf": 0.0, "Pm": 0.0, "Pb": 0.28}, "lowest_empty_state_shares": {"O": 0.4, "Si": 0.0, "Hf": 0.59, "Pm": 0.01, "Pb": 0.0}, "threshold_shift_V": 0.079, "largest_force_left_eV_per_angstrom": 0.095, "dopants": {"Pb": {"effective_coordination_number": 3.19, "oxygen_bond_angstrom": 2.279, "share_of_its_oxygens_on_Si": 0.86, "share_of_its_oxygens_on_Hf": 0.29}, "Pm": {"effective_coordination_number": 5.25, "oxygen_bond_angstrom": 2.356, "share_of_its_oxygens_on_Si": 0.28, "share_of_its_oxygens_on_Hf": 0.76}}, "Si_O_Si_bridges": 41, "oxygens_on_one_Si": 14, "O_O_bonds": 0}, "structure_from_the_learned_potentials": {"cell_angstrom": [10.5, 10.5, 29.0], "elements": "O O Si O O O O O O Si Si Si Si O O Si O Si O O O Si Si O O Si O O Si O O O O Si O Si Si O O Si O O O O O O O O Si O O O Si O O O O Si Si Si Si O Si Si O O O O O Si O O Hf O O Hf O Hf Hf O O O Hf Hf O O Hf O Hf O Hf O O O Hf O Hf O O O O O Hf O O O O O O O O O O O O O O O O Hf O O Hf Hf O O O Hf O O Hf Hf O O O Hf O O Hf Hf O Hf Hf Hf O Pm O O O O O Pb Pm Pb O Pm Pm O O Pm O O Pm", "tags": "1100100101001000111011101110101010011110011010010110010101100001001110102121212121212111222222121111122122221112111121111112112222112222122121221111111111111111111", "positions_angstrom": [[2.264, 1.474, 15.245], [4.399, 8.452, 9.697], [0.344, 5.976, 5.976], [9.718, 9.804, 5.165], [2.958, 2.009, 8.167], [4.152, 6.838, 7.663], [7.251, 0.693, 5.049], [2.037, 9.216, 15.136], [0.529, 8.757, 7.283], [7.581, 0.1, 11.022], [0.458, 9.596, 8.655], [3.5, 6.407, 6.236], [5.644, 5.523, 12.041], [6.832, 5.11, 6.526], [0.654, 3.058, 7.708], [5.507, 4.121, 6.394], [6.912, 10.36, 9.54], [9.427, 8.338, 10.847], [7.873, 5.63, 8.891], [6.113, 8.684, 7.668], [1.827, 0.257, 11.95], [4.141, 2.872, 8.855], [8.382, 5.471, 10.429], [4.323, 5.068, 5.779], [0.231, 8.664, 11.83], [1.665, 9.304, 11.297], [7.587, 0.465, 15.489], [5.189, 3.599, 7.902], [1.383, 1.989, 8.638], [5.562, 2.706, 5.522], [7.066, 5.745, 11.361], [8.28, 10.356, 7.252], [6.706, 0.397, 12.337], [6.818, 10.139, 7.935], [4.544, 0.043, 5.132], [1.54, 1.872, 11.799], [6.12, 3.183, 16.996], [5.142, 9.312, 15.787], [9.645, 9.062, 9.427], [5.759, 1.071, 5.686], [3.595, 9.379, 7.283], [4.455, 6.299, 11.279], [4.836, 2.062, 10.132], [9.48, 6.137, 6.906], [1.311, 2.207, 10.231], [8.721, 3.647, 7.256], [3.735, 7.748, 5.274], [1.676, 9.303, 9.688], [0.486, 8.895, 5.649], [0.485, 2.452, 12.808], [9.362, 6.749, 10.777], [1.92, 6.02, 6.454], [4.563, 8.34, 8.087], [9.11, 4.123, 10.76], [1.916, 9.595, 5.204], [3.487, 3.992, 9.908], [0.292, 7.362, 5.08], [4.281, 7.922, 11.23], [4.144, 3.156, 11.155], [8.717, 0.44, 5.781], [3.476, 9.358, 5.655], [0.119, 4.393, 5.497], [10.071, 3.192, 6.491], [1.743, 0.121, 15.92], [9.642, 1.796, 5.779], [0.574, 0.648, 8.279], [2.76, 8.242, 11.801], [3.05, 2.522, 12.185], [5.208, 3.938, 12.077], [8.234, 5.179, 7.393], [8.121, 9.019, 11.489], [5.866, 0.78, 7.282], [6.623, 5.919, 22.424], [9.825, 0.708, 20.321], [4.874, 7.032, 22.134], [4.935, 5.43, 15.278], [6.621, 4.546, 23.897], [3.638, 1.325, 18.423], [1.375, 3.255, 23.525], [4.566, 7.64, 18.219], [3.125, 4.546, 23.895], [6.543, 5.861, 20.129], [8.374, 8.505, 23.52], [3.384, 8.26, 16.616], [1.376, 9.76, 21.938], [3.674, 3.875, 15.086], [8.211, 9.385, 19.767], [3.375, 6.665, 15.483], [3.122, 5.919, 22.422], [3.123, 9.796, 23.896], [10.124, 0.672, 22.42], [10.124, 4.548, 23.897], [3.124, 2.105, 23.951], [6.624, 7.355, 23.949], [1.544, 6.628, 19.293], [1.375, 4.51, 21.941], [8.109, 1.894, 19.632], [1.506, 4.985, 18.129], [0.171, 0.21, 16.337], [8.824, 7.55, 14.434], [5.382, 4.415, 17.817], [8.372, 4.51, 21.942], [8.374, 3.255, 23.524], [6.832, 3.399, 20.015], [10.124, 2.107, 23.949], [3.123, 7.355, 23.947], [4.874, 1.784, 22.134], [10.124, 7.358, 23.948], [3.794, 2.891, 19.621], [6.494, 8.336, 20.004], [2.699, 10.253, 17.251], [8.372, 9.76, 21.936], [5.044, 10.284, 18.504], [6.3, 6.554, 16.253], [8.856, 1.066, 10.942], [1.749, 1.923, 18.141], [8.373, 7.035, 22.133], [9.501, 3.332, 19.329], [5.113, 1.858, 16.937], [9.039, 1.38, 16.467], [3.218, 0.327, 20.185], [6.864, 0.514, 20.362], [6.514, 6.998, 18.208], [6.623, 0.669, 22.424], [10.286, 5.773, 20.27], [9.657, 3.128, 15.911], [10.123, 9.798, 23.89], [1.375, 8.505, 23.521], [4.873, 9.757, 21.94], [1.375, 1.787, 22.134], [8.463, 4.958, 19.766], [4.517, 9.016, 19.985], [4.875, 4.508, 21.939], [6.624, 2.105, 23.95], [6.624, 9.796, 23.896], [4.874, 8.503, 23.523], [3.172, 5.569, 20.225], [8.373, 1.786, 22.133], [3.123, 0.67, 22.425], [4.966, 4.43, 19.858], [1.373, 7.035, 22.132], [6.355, 10.26, 16.962], [10.123, 5.92, 22.425], [4.875, 3.254, 23.522], [9.898, 8.398, 19.569], [0.536, 7.584, 14.203], [2.699, 8.21, 20.036], [6.428, 3.835, 15.552], [5.299, 8.534, 12.268], [8.448, 0.382, 18.215], [7.4, 8.709, 17.696], [4.296, 1.889, 14.32], [6.87, 8.983, 13.698], [8.783, 2.702, 12.392], [0.249, 5.608, 15.075], [1.32, 3.412, 19.819], [8.479, 5.455, 15.556], [7.48, 2.525, 17.605], [5.796, 5.962, 13.594], [1.05, 9.911, 19.254], [1.686, 7.763, 17.661], [8.223, 5.796, 17.992], [1.436, 3.851, 15.965]]}, "structure_after_r2SCAN": {"cell_angstrom": [10.5, 10.5, 29.0], "elements": "O O Si O O O O O O Si Si Si Si O O Si O Si O O O Si Si O O Si O O Si O O O O Si O Si Si O O Si O O O O O O O O Si O O O Si O O O O Si Si Si Si O Si Si O O O O O Si O O Hf O O Hf O Hf Hf O O O Hf Hf O O Hf O Hf O Hf O O O Hf O Hf O O O O O Hf O O O O O O O O O O O O O O O O Hf O O Hf Hf O O O Hf O O Hf Hf O O O Hf O O Hf Hf O Hf Hf Hf O Pm O O O O O Pb Pm Pb O Pm Pm O O Pm O O Pm", "tags": "1100100101001000111011101110101010011110011010010110010101100001001110102121212121212111222222121111122122221112111121111112112222112222122121221111111111111111111", "positions_angstrom": [[2.218, 1.94, 15.28], [4.414, 8.505, 9.686], [0.344, 5.976, 5.976], [9.718, 9.804, 5.165], [2.956, 2.009, 8.16], [4.152, 6.838, 7.663], [7.251, 0.693, 5.049], [2.039, 9.655, 14.973], [0.529, 8.757, 7.283], [7.604, 0.189, 10.982], [0.458, 9.596, 8.655], [3.5, 6.407, 6.236], [5.66, 5.531, 12.004], [6.832, 5.11, 6.526], [0.654, 3.058, 7.708], [5.507, 4.121, 6.394], [6.914, 10.363, 9.535], [9.423, 8.396, 10.892], [7.887, 5.65, 8.885], [6.113, 8.684, 7.668], [1.86, 0.258, 11.892], [4.127, 2.884, 8.849], [8.432, 5.479, 10.405], [4.323, 5.068, 5.779], [0.269, 8.667, 11.861], [1.71, 9.29, 11.274], [7.577, 0.847, 15.319], [5.189, 3.599, 7.902], [1.381, 1.989, 8.631], [5.562, 2.706, 5.522], [7.102, 5.556, 11.342], [8.28, 10.356, 7.252], [6.72, 0.559, 12.273], [6.818, 10.139, 7.935], [4.544, 0.043, 5.132], [1.513, 1.86, 11.776], [6.182, 3.572, 16.866], [5.189, 9.676, 15.608], [9.654, 9.09, 9.46], [5.759, 1.071, 5.686], [3.595, 9.379, 7.283], [4.534, 6.348, 11.198], [4.803, 2.091, 10.144], [9.48, 6.137, 6.906], [1.3, 2.223, 10.217], [8.721, 3.647, 7.256], [3.735, 7.748, 5.274], [1.68, 9.263, 9.671], [0.486, 8.895, 5.649], [0.424, 2.351, 12.798], [9.28, 6.821, 10.818], [1.92, 6.02, 6.454], [4.563, 8.34, 8.087], [9.278, 4.186, 10.681], [1.916, 9.595, 5.204], [3.462, 4.023, 9.876], [0.292, 7.362, 5.08], [4.343, 7.969, 11.216], [4.088, 3.194, 11.138], [8.717, 0.44, 5.781], [3.476, 9.358, 5.655], [0.119, 4.393, 5.497], [10.071, 3.192, 6.491], [1.704, 0.518, 15.814], [9.642, 1.796, 5.779], [0.574, 0.648, 8.279], [2.822, 8.269, 11.793], [2.987, 2.578, 12.169], [5.117, 3.978, 12.101], [8.234, 5.179, 7.393], [8.17, 9.156, 11.554], [5.866, 0.78, 7.282], [6.589, 6.263, 22.206], [9.746, 0.916, 20.1], [4.84, 7.376, 21.916], [4.927, 5.77, 15.226], [6.588, 4.89, 23.679], [3.612, 1.675, 18.303], [1.342, 3.599, 23.307], [4.584, 7.944, 18.033], [3.091, 4.89, 23.677], [6.54, 6.215, 19.93], [8.341, 8.849, 23.302], [3.414, 8.664, 16.428], [1.343, 10.104, 21.72], [3.616, 4.26, 15.076], [8.307, 9.747, 19.536], [3.432, 7.088, 15.31], [3.089, 6.263, 22.204], [3.09, 10.14, 23.678], [10.09, 1.016, 22.202], [10.09, 4.892, 23.679], [3.09, 2.449, 23.733], [6.59, 7.699, 23.731], [1.416, 7.109, 19.031], [1.342, 4.854, 21.723], [8.074, 2.253, 19.444], [1.436, 5.385, 17.889], [0.123, 0.547, 16.199], [8.702, 7.936, 14.411], [5.388, 4.832, 17.607], [8.338, 4.854, 21.724], [8.341, 3.599, 23.306], [6.773, 3.75, 19.801], [10.09, 2.451, 23.731], [3.089, 7.698, 23.729], [4.84, 2.128, 21.916], [10.09, 7.702, 23.73], [3.754, 3.307, 19.404], [6.532, 8.706, 19.799], [2.659, 10.626, 17.138], [8.339, 10.104, 21.718], [4.991, 10.594, 18.292], [6.363, 6.943, 16.061], [8.864, 1.161, 10.84], [1.646, 2.127, 18.273], [8.34, 7.378, 21.915], [9.555, 3.629, 19.338], [5.211, 2.227, 16.891], [9.039, 1.783, 16.26], [3.247, 0.66, 20.029], [6.841, 0.86, 20.149], [6.554, 7.374, 18.016], [6.59, 1.013, 22.206], [10.237, 6.13, 20.064], [9.694, 3.54, 15.753], [10.09, 10.142, 23.672], [1.341, 8.849, 23.303], [4.84, 10.101, 21.722], [1.342, 2.13, 21.916], [8.452, 5.264, 19.558], [4.539, 9.33, 19.778], [4.841, 4.852, 21.721], [6.591, 2.449, 23.732], [6.591, 10.14, 23.678], [4.841, 8.847, 23.305], [3.088, 5.939, 20.007], [8.34, 2.13, 21.915], [3.09, 1.013, 22.207], [4.914, 4.852, 19.638], [1.34, 7.379, 21.914], [6.379, 10.639, 16.812], [10.089, 6.264, 22.207], [4.841, 3.598, 23.304], [10.006, 8.735, 19.299], [0.379, 8.074, 14.281], [2.66, 8.597, 19.776], [6.475, 4.186, 15.406], [5.369, 8.575, 12.24], [8.372, 0.791, 17.989], [7.448, 9.084, 17.526], [4.272, 2.272, 14.318], [6.832, 9.277, 13.668], [8.776, 2.788, 12.291], [0.214, 6.034, 14.949], [1.37, 3.932, 19.592], [8.438, 5.81, 15.42], [7.597, 3.03, 17.452], [5.821, 6.052, 13.518], [1.118, 10.36, 19.148], [1.655, 8.154, 17.384], [8.246, 6.126, 17.782], [1.376, 4.334, 15.805]]}, "notes_on_the_results": {"known_limit": "Where our DFT code holds a lanthanide's 4f shell in the core, it uses pslibrary's PAW files with an added f projector. That projector was set by agreement with VASP, so a repeat in VASP isn't wholly independent. "}, "run_times": ["melt and quench of 2 cells with the learned potential PET-MAD, 64 runs (163 atoms): 2,333 to 4,987 s each on 4 vCPUs (AMD EPYC, Intel Xeon).", "r²SCAN relaxation in our DFT code, 128 runs (163 atoms): 156 to 1,598 s each on 16 vCPUs (AMD EPYC, Intel Xeon).", "HSE06 single point in our DFT code, 4 runs (163 atoms): 1,265 to 1,348 s each on 16 vCPUs (AMD EPYC, Intel Xeon)."]}